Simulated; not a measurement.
{"material": "amorphous Sb₂₅Ge₁₀Se₅₅S₁₀", "nominal_atomic_percent": {"Ge": 10.0, "S": 10.0, "Sb": 25.0, "Se": 55.0}, "how_its_cells_were_made": "A learned potential (a NEP) cooled 6 melts of about 100 atoms (starting temperature 1200 K) at 0.7 K/ps, under 0.3 GPa, and another, PET-MAD, annealed them. VASP, in r²SCAN+rVV10 without spin, then relaxed each glass's atoms and volume at 0 K. The melts were cooled under a load, which was chosen to bring six trial glasses near their measured densities. So fast a quench leaves more disorder than a real glass has, and the composition may really crystallise or unmix.", "cell": "Number 2 of 6. One cell's values scatter about the glass's.", "atoms_in_the_cell": {"Ge": 10, "S": 10, "Sb": 26, "Se": 56}, "structure": {"method": "A learned potential's quench, last relaxed in r²SCAN+rVV10 by our DFT code.", "cubic_cell_side_angstrom": 14.465, "positions_angstrom": {"Ge": [[10.89, 1.23, 5.6], [10.54, 4.28, 7.52], [7.74, 12.05, 11.32], [8.22, 7.68, 2.76], [5.2, 1.26, 2.04], [8.14, 6.45, 8.8], [0.01, 1.7, 4.3], [1.65, 4.27, 2.44], [5.33, 4.46, 7.72], [5.76, 12.49, 5.13]], "S": [[12.41, 11.16, 2.3], [9.71, 6.33, 7.22], [9.94, 11.09, 6.89], [5.4, 10.83, 6.55], [10.16, 13.45, 0.59], [8.09, 8.36, 4.87], [0.22, 5.28, 3.84], [8.77, 13.02, 9.62], [4.48, 3.47, 11.64], [14.32, 13.95, 4.72]], "Sb": [[10.07, 5.35, 12.26], [7.68, 9.15, 13.74], [13.77, 1.22, 13.5], [6.86, 12.86, 1.31], [6.29, 1.79, 5.52], [10.82, 9.43, 8.47], [4.13, 11.33, 11.0], [8.86, 0.97, 14.27], [12.12, 12.37, 7.09], [13.12, 2.73, 9.79], [2.02, 3.48, 11.75], [0.17, 10.41, 9.51], [13.17, 9.85, 12.8], [1.38, 14.12, 10.63], [7.42, 4.33, 1.44], [5.85, 7.77, 5.69], [11.65, 7.35, 1.47], [4.82, 5.79, 10.97], [0.02, 12.32, 2.9], [3.19, 11.76, 7.45], [11.57, 0.33, 2.09], [0.04, 6.16, 13.64], [7.98, 0.73, 10.45], [1.87, 5.02, 5.7], [1.09, 8.4, 3.56], [2.99, 9.91, 0.31]], "Se": [[12.92, 5.16, 1.02], [12.86, 4.38, 6.91], [6.45, 10.24, 10.58], [1.54, 2.11, 9.57], [0.82, 11.19, 11.9], [6.28, 5.16, 5.69], [6.71, 8.2, 8.13], [11.93, 8.54, 4.96], [12.03, 11.51, 9.61], [10.12, 14.01, 4.17], [4.77, 2.2, 7.64], [8.95, 7.28, 10.87], [13.29, 8.23, 10.86], [3.44, 8.45, 2.36], [7.81, 4.41, 13.32], [3.6, 5.76, 8.65], [13.17, 3.49, 12.31], [9.29, 2.98, 5.91], [10.53, 2.5, 1.11], [3.59, 13.42, 4.57], [6.85, 11.35, 3.41], [9.87, 5.95, 2.76], [0.57, 13.02, 8.4], [1.21, 10.81, 4.58], [13.31, 14.35, 11.34], [2.18, 5.23, 0.32], [2.54, 7.0, 11.77], [2.08, 7.84, 5.82], [10.65, 7.62, 13.56], [4.44, 13.8, 0.94], [11.32, 10.72, 4.2], [5.03, 3.26, 0.83], [12.3, 2.66, 4.24], [6.98, 14.0, 6.48], [0.19, 8.63, 0.18], [5.62, 10.8, 14.29], [7.37, 0.79, 2.78], [1.18, 2.3, 6.16], [13.0, 8.83, 7.03], [9.24, 11.05, 12.84], [3.92, 1.29, 4.21], [1.94, 1.4, 13.32], [3.09, 9.75, 9.17], [10.33, 3.37, 9.66], [6.29, 6.7, 1.8], [3.61, 4.49, 3.77], [13.58, 5.21, 9.02], [0.94, 2.0, 2.14], [6.47, 13.88, 12.19], [0.77, 12.88, 0.66], [8.92, 9.6, 1.55], [4.04, 8.58, 12.75], [10.03, 1.16, 11.98], [7.11, 4.37, 9.32], [11.35, 0.34, 7.73], [4.33, 13.29, 9.21]]}}, "density": {"method": "The volume that VASP's r²SCAN+rVV10 gave after the learned potential's quench.", "known_error": "It was about 4% under the measured density in 32 chalcogenide glasses and films.", "g_per_cm3": 4.74}, "thermal_conductivity": {"method": "Calculated by the harmonic theory of Allen and Feldman, in r²SCAN+rVV10 without spin, by our plane-wave PAW DFT code. That relaxed the cell's atoms again at its volume, to 0.003 eV/Å, and found its force constants by perturbation theory, at 300 eV and Γ. They were interpolated to 4×4×4 wavevectors, with the long-ranged forces of the Born charges. A mode's diffusivity sums its couplings to the others by the heat flux, and we gave that sum's delta function a Gaussian's standard deviation of 0.37 meV, which is four spacings of the lower half of the modes. The modes have Bose–Einstein statistics, and the structure is frozen at every temperature. Anharmonicity, the long free paths of sound waves, any electrons' heat and a film's interfaces are left out.", "known_error": "It usually reads low, and it failed its check on changes. For about 35 chalcogenide glasses and films at room temperature, it gave a median of about 0.75 of the measured value, and 0.6 to 1.15 for eight in ten. Most bulk selenides read about 0.7, as did Ge₂Sb₂Te₅, the best-measured film, while one laboratory's films and two Te-rich glasses mostly read high. It followed the changes among bulk Ge–Ga–Se glasses, but among like tellurides it did worse than assuming none. Other temperatures are unchecked, and many such glasses soften or crystallise below 600 K.", "at_300_k_w_per_m_k": 0.153, "along_x_y_and_z_at_300_k_w_per_m_k": [0.137, 0.158, 0.163], "by_temperature_w_per_m_k": {"100 K": 0.137, "150 K": 0.146, "200 K": 0.15, "250 K": 0.151, "300 K": 0.153, "400 K": 0.154, "500 K": 0.154, "600 K": 0.154}}, "dielectric_response": {"method": "Perturbation theory in r²SCAN+rVV10 by our DFT code, on one shifted k-point, with the ions' part from the harmonic modes at Γ. One soft mode can dominate that part in a cell.", "known_error": "These weren't checked against measurements, and defect levels in a quenched cell's gap can inflate them. In 99 chalcogenide cells the electronic constant was a median 6% above that of a method in VASP, and the static one 9%. In this cell, the program warned that the k-points may be too few for this response.", "electronic_dielectric_constant": 9.11, "static_dielectric_constant": 24.5, "mean_born_charges_e": {"Ge": 2.69, "S": -1.79, "Sb": 3.06, "Se": -1.58}}, "run_times": ["r²SCAN+rVV10 relaxation, perturbation theory with a field and Allen–Feldman sums in our DFT code (102 atoms): 1,220 s on 16 vCPUs (AMD EPYC)."]}